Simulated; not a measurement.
{"formula": "C9H7FeO4", "space_group": "P-1", "property": "Mössbauer parameters", "of": {"nucleus": "57Fe"}, "method": {"name": "r²SCAN+rVV10", "program": "dft", "known_error": "In our tests its isomer shifts missed 37 measured ones by 0.07 mm/s on average, and its splittings were typically a quarter off, but far more in FeSi, FeP and FeSe and where d orbitals are nearly degenerate."}, "notes": ["The parameters are for atoms at rest. Velocities are for the γ ray of 14.41 keV. The splitting has the sign of eQVzz, for the excited level's tabulated quadrupole moment Q of +160 mb (Stone, IAEA, INDC(NDS)-0833, 2021).", "The isomer shift is against α-iron, at room temperature, from the density at the nucleus by a straight line that is fitted to the measured shifts of 37 sites.", "Where the asymmetry is near 1, the signs and Vzz's axis say little.", "The remaining notes are on the crystal's structure and ground state.", "In a crystal of molecules, the gap in r²SCAN+rVV10 was typically 35 to 45% narrower than by G₀W₀ in our tests."], "values": {"sites": {"Fe": {"isomer_shift_mm_per_s": 0.05, "quadrupole_splitting_mm_per_s": 1.69, "Vzz_1e21_V_per_m2": 8.92, "asymmetry": 0.93, "Vzz_axis": "at 63° to its shortest bond (to C)"}}}, "structure": {"cell": {"a": 6.449, "b": 6.648, "c": 9.909, "alpha": 88.9, "beta": 87.16, "gamma": 74.06}, "sites": [["Fe", "2i", 0.0013, 0.4863, 0.3743], ["H", "2i", 0.1071, 0.4787, 0.8954], ["H", "2i", 0.178, 0.8014, 0.7539], ["H", "2i", 0.1693, 0.0342, 0.3948], ["H", "2i", 0.1719, 0.0232, 0.9816], ["H", "2i", 0.3845, 0.9538, 0.0977], ["H", "2i", 0.411, 0.8169, 0.942], ["H", "2i", 0.4512, 0.2607, 0.3473], ["C", "2i", 0.0038, 0.4215, 0.1715], ["C", "2i", 0.033, 0.7506, 0.7545], ["C", "2i", 0.1489, 0.1644, 0.3251], ["C", "2i", 0.1669, 0.6027, 0.4873], ["C", "2i", 0.1893, 0.2756, 0.6485], ["C", "2i", 0.2129, 0.4402, 0.2028], ["C", "2i", 0.2983, 0.8962, 0.0223], ["C", "2i", 0.3, 0.2815, 0.2992], ["C", "2i", 0.3247, 0.5899, 0.1476], ["O", "2i", 0.1918, 0.752, 0.0847], ["O", "2i", 0.3013, 0.6926, 0.4759], ["O", "2i", 0.3112, 0.1162, 0.6679], ["O", "2i", 0.4831, 0.4321, 0.8446]], "relaxed_in": "r²SCAN+rVV10", "starting_structure": "a measured one from the Crystallography Open Database"}, "ground_state": {"method": "r²SCAN+rVV10", "program": "dft", "energy_above_hull_meV_per_atom": 270, "magnetic_order": "none"}, "notes_on_the_results": {"notes": ["By Löwdin's projections, Fe's d orbitals hold 6.87 electrons, and dxy + dx²−y² − (dxz + dyz)/2 − dz² is +0.31, with z along the axis of Vzz. These counts move charge from anions to cations, so they compare only between sites with like neighbours, and to about 0.03 electron. A positive imbalance makes Vzz more positive, but uneven p orbitals, which aren't counted, often outweigh it."]}, "run_times": {"this_property": ["r²SCAN+rVV10 single point with electric field gradients (42 atoms, 100 k-points): 26 s on 16 vCPUs (AMD EPYC).", "r²SCAN+rVV10 single point (42 atoms, 100 k-points): 28 s on 16 vCPUs (AMD EPYC).", "Together these used 14 vCPU-minutes."]}}